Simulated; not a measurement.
{"formula": "ZnO", "space_group": "P6_3mc", "property": "point defect", "of": {"defect": "Mg on Zn's site"}, "method": {"name": "r²SCAN supercell at one k-point, searched from several starting structures in PBEsol, corrected for its size, and set against HSE06's band edges, with the energies of the states that are stable or nearly so from a larger supercell of 140 atoms", "program": "VASP 6.6.1, with our DFT code for the band edges and the permittivity, and pydefect 0.10.1 for the correction", "known_error": "This sort of defect wasn't checked systematically, but donors' levels deeper than 0.1 eV were 0.4 eV from measured ones on average, and anion vacancies' 0.6 eV; formation energies were 0.5 eV off for Schottky and Frenkel pairs, nearly all in halides, and a like calculation of neutral oxygen vacancies was 0.8 eV off; those tests had no larger supercell."}, "notes": ["Charges from +2 to −2 were calculated, in a supercell of 72 atoms whose images lie 9.7 Å apart. There, at one mean-value k-point, away from Γ, VASP relaxed 17 defect structures with PBEsol, and then, with r²SCAN, the best at each charge that the defect held. A relaxation stops, often at its first step in the second functional, once it is predicted to gain under 4 meV more in the first or 8 meV in the second, and that gain is counted. One that runs out of steps may have up to 50 meV left. The size correction (after Kumagai and Oba) uses a static permittivity of 8.8 to 9.7 by axis.", "O₂ is taken as no richer than at 1000 K and 1 bar, and all else is at 0 K.", "An electron that might trap itself beside it wasn't sought. Only the nearest neighbours are listed, so longer bonds may be left out. HSE06 often makes so wide a gap too narrow, by a few tenths of an eV or, in the widest, by over 2 eV, so levels may lie further from one edge or both than is given, and one just inside the true gap may be missed. The edges' error also passes into the formation energies of charged states, and of those with a shallow or localised carrier.", "The remaining notes are on the crystal's structure and ground state.", "The gap of an oxide of Zn, Cd, In or tetravalent Sn in r²SCAN is often half the real one."], "caution": "Some of these results are doubtful; see the notes after them.", "structure": {"cell": {"a": 3.235, "c": 5.212}, "sites": [["Zn", "2b", "1/3", "2/3", 0], ["O", "2b", "1/3", "2/3", 0.3795]], "relaxed_in": "r²SCAN", "starting_structure": "a measured one from the Crystallography Open Database"}, "values": {"host_band_gap_eV": 2.53, "stable_charges": [0], "transition_levels": [], "formation_energy_with_fermi_level_at_valence_band_top_eV": {"0": 0.1}, "formation_energy_with_fermi_level_in_mid_gap_eV": 0.1, "growth_for_these_energies": {"favours_the_defect": "most", "chemical_potentials_from_elements_at_0_K_eV": {"Mg": -2.67, "Zn": 0.0}, "in_equilibrium_with": ["solid MgO from the Materials Project"]}}, "ground_state": {"method": "r²SCAN", "program": "our DFT code", "energy_above_hull_meV_per_atom": 0, "magnetic_order": "none"}, "notes_on_the_results": {"notes": ["Aligned by the mean electrostatic potential, HSE06's valence-band top lies 0.92 eV below r²SCAN's, and its conduction-band bottom 0.38 eV above r²SCAN's, whose gap is 1.23 eV with the supercell's settings. Unless it is said below, a deep level stays put while those edges move, so its depth changes by that edge's shift.", "With r²SCAN, VASP also relaxed the states that are stable or nearly so in a larger supercell, of 140 atoms whose images lie 12.4 Å apart, and corrected them likewise. That changed their energies by 0.00 eV at 0. The results include those changes, while the structures and any other state's energy are the first cell's. Counting from the valence-band top, the first cell alone gave no level in the gap.", "The defect is neutral at every Fermi level, with no level in the gap.", "At a charge of 0, it has 4 O at 1.96 Å, where Zn had 4 O at 1.97 Å.", "With the Fermi level at the valence-band top, the formation energy is 2.13 eV at a charge of +2. By these runs that charge is never stable, and in a larger cell the defect may not keep it."]}, "run_times": {"this_property": ["Our DFT code, r²SCAN single point (4 atoms, 245 k-points): 4 s on 4 vCPUs (Intel Xeon Platinum 8488C).", "Our DFT code, HSE06 single point with band energies (4 atoms, 405 k-points, bands at 1 k-point): 16 s on 16 vCPUs (AMD EPYC).", "Our DFT code, r²SCAN single point with band energies (4 atoms, 486 k-points, bands at 4 k-points): 6 s on 4 vCPUs (Intel Xeon Platinum 8488C).", "Our DFT code, r²SCAN DFPT Γ-point phonons, permittivity and Born charges with their ground state (4 atoms, 600 k-points, 600-point k-mesh for the density and further k-points of its own for the field's response): 44 s on 4 vCPUs (Intel Xeon).", "pydefect, finite-size charge corrections, 17 runs: 2 to 3 s each on 4 vCPUs (Intel Xeon), summing to 43 s.", "Its runs, timed or not, include those on the perfect crystal, and any on an element, but not those behind its hull of competing phases."]}}